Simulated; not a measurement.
{"title": "Diffusion of H through NbC, as an interstitial", "series": ["H in conducting carbides, between the sites", "Light impurities in NbC, between the sites"], "method": "Plane-wave PAW DFT in VASP 6.6.1, in a neutral periodic cell of the ideal crystal, of fixed size, with no spin–orbit coupling. The supercells have no spin, though PBEsol tested the guest's main structures for a moment. The learned potentials PET-OMat-S 1.0 and PET-MAD-S 1.6 proposed structures and shaped the optimiser's steps, and give none of the values. r²SCAN relaxed them with quicker settings: a coarse 2×2×2 k-mesh, a smearing of 0.2 eV, a cutoff of 400 eV, and softer PAW datasets, some with fewer semicore shells. Those also gave the guest's force constants, by central differences with the host held still. Its final energies are single points at 500 eV, with the recommended or harder datasets, on a 5×5×5 mesh in the coarse mesh's density (Harris's energy), extrapolated from a smearing of 0.1 eV to none. For those each structure was given any symmetry that it had within 0.1 Å, and stretched to those datasets' lattice, which was relaxed at 800 eV. r²SCAN+rVV10, PBEsol and RPBE gave single points at those structures on the coarse mesh, stretched to each one's own lattice (for r²SCAN+rVV10 only to first order, by the pressure), and take r²SCAN's correction for the mesh and its force constants. Each relaxed its own gases and elements.", "search": "Between them the potentials found 14 forms and tried 114 paths. r²SCAN's runs on those that could matter numbered 7 for single points, 2 for relaxations and 2 for searches for saddles. Each new saddle that converged was followed down to its ends. Twenty random cases were searched again, harder and from another seed but with the same potentials. They gave no path that was over 0.02 eV (1%) lower. The guest may push out a host atom that stays near, but the crystal has no other defect. In a real film, grain boundaries are often much faster than the lattice.", "definitions": "A migration barrier is the highest saddle of the lowest path found on which the guest can travel without end in those directions, over its lowest form. Directions are on the conventional cell's three axes. The diffusivity is a lone interstitial's, from harmonic transition-state theory for each hop found, summed over the crystal's network of them. It counts only the guest's own vibrations, and leaves out the host's, tunnelling, recrossing, expansion, melting and changes of phase. The theory fails where a barrier is under a few kT, and an error of 0.1 eV is 0.75 decades at 400 °C. The activation energy and D₀ are those of the tangent to ln D against 1/kT. The permeability is the interstitials' steady flux times a film's thickness, with 1 bar of each named gas on one side and no guest on the other. It assumes a dilute solution, surfaces in equilibrium with the gases, and that no compound of the guest forms, so under a reactive gas it's only a coefficient, to be scaled down to the guest's real activity. A relaxation volume is the defect's swelling of the crystal at a fixed shape: the rise in the cell's pressure times its volume, over the bulk modulus for an even scaling of the perfect crystal. A free crystal's can differ much where the crystal is anisotropic or its atoms shift under pressure, and a small one even in sign. The strain energy is roughly what the even swelling would release, and hasn't been taken off.", "known_errors": "The main method was set against measurements of hydrogen in compounds: 1 of its activation energies was off by 22% (0.10 eV too high). That had too few cases for a verdict. Any other quantity here is unchecked. In tests, a still finer mesh moved barriers by up to 0.04 eV (3%) in eight cases, harder datasets at 600 eV by up to 0.01 eV (1%) in six, and a self-consistent density by as much in five. The fine mesh's own correction can be 0.2 eV (about 10%), so the path that the coarse one chose may not be quite the lowest. The cell's size wasn't tested. Relaxation volumes come from the coarse mesh, and were up to 12% off for five interstitials, and probably about 20% for copper's vacancy, though one doubtful test gave 50%. A hop that seemed to lie well under the highest had only one single point, which can miss its top.", "host": {"name": "NbC", "structure": "rock salt", "space_group": "Fm-3m (225)", "r²SCAN lattice constants, Å": [4.479, 4.479, 4.479], "r²SCAN bulk modulus, under a uniform stretch with no relaxation, GPa": 312, "supercell": "128 sites, about 13 Å or more from their images", "formation energy, eV per atom": {"r²SCAN": -0.69, "r²SCAN+rVV10": -0.7, "PBEsol": -0.64, "RPBE": -0.61}, "r²SCAN mean Bader charges, e": {"Nb": 1.81, "C": -1.81}}, "traps": "In r²SCAN, the C vacancy binds this guest by 1.96 eV. In r²SCAN, the Nb vacancy binds this guest by 1.85 eV. With vacancies in equilibrium, r²SCAN has at most about 10^-14 of the guests as interstitials at 400 °C. So a measured diffusivity would be that much lower, unless the guest moves faster with vacancies, which wasn't calculated. Such traps lower the effective diffusivity, but not the steady permeation by interstitials.", "values": {"migration barrier in all three dimensions, eV": {"static": {"r²SCAN": 0.54, "r²SCAN+rVV10": 0.52, "PBEsol": 0.32, "RPBE": 0.45}, "with zero-point energies": {"r²SCAN": 0.41, "r²SCAN+rVV10": 0.38, "PBEsol": 0.19, "RPBE": 0.31}}, "agreement": "r²SCAN, r²SCAN+rVV10, PBEsol and RPBE put the lowest static barrier from 0.32 to 0.54 eV, a spread of 41% of r²SCAN's value. Only r²SCAN is at its own minimum and saddle, which may explain part of that.", "diffusivity": {"log₁₀ D, with D in m²/s": {"100 °C": {"r²SCAN": -12.6, "r²SCAN+rVV10": -12.2, "PBEsol": -9.6, "RPBE": -11.2}, "400 °C": {"r²SCAN": -9.8, "r²SCAN+rVV10": -9.6, "PBEsol": -8.1, "RPBE": -9.1}, "800 °C": {"r²SCAN": -8.4, "r²SCAN+rVV10": -8.3, "PBEsol": -7.4, "RPBE": -7.9}}, "activation energy at 400 °C, eV": {"r²SCAN": 0.48, "r²SCAN+rVV10": 0.46, "PBEsol": 0.26, "RPBE": 0.39}, "log₁₀ D₀ at 400 °C, with D₀ in m²/s": {"r²SCAN": -6.2, "r²SCAN+rVV10": -6.2, "PBEsol": -6.2, "RPBE": -6.2}}, "r²SCAN's diffusivity of deuterium over that of H": {"100 °C": 0.29, "400 °C": 0.49, "800 °C": 0.6}, "log₁₀ of the permeability, in atoms m⁻¹ s⁻¹": {"under H₂": {"100 °C": {"r²SCAN": -13.5, "r²SCAN+rVV10": -13.0, "PBEsol": -10.6, "RPBE": -14.7}, "400 °C": {"r²SCAN": 1.2, "r²SCAN+rVV10": 1.5, "PBEsol": 2.8, "RPBE": 0.6}, "800 °C": {"r²SCAN": 8.2, "r²SCAN+rVV10": 8.3, "PBEsol": 9.2, "RPBE": 7.8}}}}, "the lowest form, in r²SCAN": {"form": "The guest lies 1.06 Å from the nearest site, which is one of C.", "guest's nearest atoms' distances, Å": {"C": [1.12]}, "guest's Bader charge, e": -0.22, "guest's Bader volume, Å³": 2.7, "quanta of the guest's vibrations, meV": [134, 134, 306], "relaxation volume, Å³": 4.0, "strain energy of the fixed cell, eV": 0.01, "atoms around the guest (x y z from it, Å)": "C -0.65 -0.65 -0.65; Nb -0.67 -0.67 1.79; Nb -0.67 1.79 -0.67; Nb 1.79 -0.67 -0.67; C -0.62 1.63 1.63; C 1.63 -0.62 1.63; C 1.63 1.63 -0.62; Nb 1.61 1.61 1.61; Nb -2.92 -0.60 -0.60; Nb -0.60 -2.92 -0.60; Nb -0.60 -0.60 -2.92; C 1.65 -2.88 -0.62; C -2.88 1.65 -0.62; C 1.65 -0.62 -2.88; C -0.62 1.65 -2.88; C -2.88 -0.62 1.65; C -0.62 -2.88 1.65"}, "the highest saddle for travel in all three dimensions, in r²SCAN": {"on a hop in which": "the guest moves 0.88 Å", "form": "The guest lies 1.63 Å from the nearest site, which is one of C.", "guest's nearest atoms' distances, Å": {"C": [1.76, 2.13, 2.13, 2.13], "Nb": [1.88, 1.88, 1.88]}, "guest's Bader charge, e": -0.28, "guest's Bader volume, Å³": 2.8, "quanta of the guest's vibrations across the path, meV": [153, 153], "relaxation volume, Å³": 2.7, "strain energy of the fixed cell, eV": 0.0, "atoms around the guest (x y z from it, Å)": "C -1.02 1.02 1.02; Nb -0.95 -1.31 0.95; Nb -0.95 0.95 -1.31; Nb 1.31 0.95 0.95; C -0.96 -1.35 -1.35; C 1.35 -1.35 0.96; C 1.35 0.96 -1.35; Nb 1.35 -1.35 -1.35; Nb -3.18 0.93 0.93; Nb -0.93 0.93 3.18; Nb -0.93 3.18 0.93"}, "path": {"about": "These hops can be repeated without end, with any steps between forms that differ by under 0.35 Å, which are taken to have no barrier and aren't listed. Energies here are r²SCAN's with the quicker settings, which can be 0.1 eV or more off, over form A, which is the lowest. A form with no energy wasn't fully relaxed in DFT, and its shape may be a learned potential's.", "forms": {"A": {"energy, eV": 0.0, "form": "The guest lies 1.06 Å from the nearest site, which is one of C.", "guest's nearest atoms' distances, Å": {"C": [1.12]}}, "B": {"energy, eV": null, "form": "The guest lies 1.05 Å from the nearest site, which is one of C.", "guest's nearest atoms' distances, Å": {"C": [1.13]}}, "C": {"energy, eV": null, "form": "The guest lies 1.94 Å from the nearest site, which is one of C.", "guest's nearest atoms' distances, Å": {"Nb": [1.97, 1.98, 1.98, 1.99], "C": [2.02, 2.03, 2.03, 2.03]}}}, "hops": [{"from": "A", "to": "B", "top, eV": null, "note": "No saddle was shown to join these forms. The path is a learned potential's or a straight one, which DFT checked only by single points."}, {"from": "B", "to": "A", "top, eV": null, "note": "No saddle was shown to join these forms. The path is a learned potential's or a straight one, which DFT checked only by single points."}, {"from": "A", "to": "C", "in which": "the guest moves 0.88 Å", "top, eV": 0.71}, {"from": "C", "to": "A", "in which": "the guest moves 0.88 Å", "top, eV": 0.71}]}, "notes_on_the_results": {"doubts": ["With the quicker settings, which chose the path, r²SCAN's barrier was 0.71 eV."]}, "run_times": ["a perfect crystal, relaxed in r²SCAN in VASP, 4 runs (1 to 2 atoms): 56 to 140 s each on 32 vCPUs (AMD EPYC, Intel Xeon).", "a perfect crystal, relaxed in PBEsol in VASP, 3 runs (1 to 2 atoms): 43 to 53 s each on 32 vCPUs (AMD EPYC, Intel Xeon).", "a perfect crystal, relaxed in RPBE in VASP, 3 runs (1 to 2 atoms): 35 to 64 s each on 32 vCPUs (AMD EPYC, Intel Xeon).", "a perfect crystal, relaxed in r²SCAN+rVV10 in VASP, 3 runs (1 to 2 atoms): 68 to 127 s each on 32 vCPUs (AMD EPYC).", "a reference gas, relaxed in r²SCAN in VASP, with its vibrations (2 atoms): 197 s on 16 vCPUs (AMD EPYC).", "a reference gas, relaxed in PBEsol in VASP, with its vibrations (2 atoms): 195 s on 16 vCPUs (AMD EPYC).", "a reference gas, relaxed in RPBE in VASP, with its vibrations (2 atoms): 90 s on 16 vCPUs (AMD EPYC).", "a reference gas, relaxed in r²SCAN+rVV10 in VASP, with its vibrations (2 atoms): 550 s on 16 vCPUs (AMD EPYC).", "single points in r²SCAN and r²SCAN+rVV10 in VASP, with Bader charges by critic2, and r²SCAN's levels on the fine mesh, 4 runs (128 to 129 atoms): 3,920 to 11,739 s each on 32 vCPUs (AMD EPYC, Intel Xeon).", "a PBEsol single point in VASP, on the coarse mesh, 4 runs (128 to 129 atoms): 826 to 1,152 s each on 16 vCPUs (AMD EPYC, Intel Xeon).", "a RPBE single point in VASP, on the coarse mesh, 4 runs (128 to 129 atoms): 1,152 to 1,537 s each on 16 vCPUs (AMD EPYC, Intel Xeon).", "a search for forms and paths with the learned potential PET-OMat-S 1.0, which only proposes structures (129 atoms): 817 s on 8 vCPUs (AMD EPYC).", "a search for forms and paths with the learned potential PET-MAD-S 1.6, which only proposes structures (129 atoms): 1,730 s on 8 vCPUs (AMD EPYC).", "the choice of the next runs, with any further paths from the learned potential PET-OMat-S 1.0, 4 runs: 2 s each on 4 vCPUs (AMD EPYC, Intel Xeon).", "a r²SCAN single point in VASP, to screen a proposed structure, 7 runs (129 atoms): 621 to 1,093 s each on 16 vCPUs (AMD EPYC, Intel Xeon).", "a r²SCAN relaxation in VASP, with the guest's force constants, 2 runs (129 atoms): 3,528 to 5,618 s each on 32 vCPUs (AMD EPYC).", "a r²SCAN search for a saddle in VASP, with the guest's force constants and a descent to its ends, 2 runs (129 atoms): 4,353 to 10,769 s each on 32 vCPUs (Intel Xeon).", "PBEsol single points in VASP, with and without spin, 2 runs (129 atoms): 1,792 to 1,998 s each on 16 vCPUs (AMD EPYC)."]}